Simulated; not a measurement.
{"formula": "KNp(AsO4)2", "space_group": "C2/m", "property": "effective masses", "method": {"name": "r²SCAN without spin–orbit coupling or phonons, as the bare bands' conductivity masses, averaged over each edge's carriers at 300 K", "program": "The DFT code and BoltzTraP2 26.3.1"}, "notes": ["A carrier's mass is the harmonic mean over directions.", "The distance to the next band is the least at one k-point, among the states within 0.1 eV of the edge.", "A density-of-states mass is that of one band with both spins which would hold as many carriers.", "The moments are held in their order, which a real crystal may have lost at 300 K. Another order, even of nearly the same energy, can halve or double a heavy mass.", "Values are capped at 50 mₑ. A heavier mass is only rough, and the interpolation's noise can make it far too light.", "In reality an actinide's 5f bands are much changed by spin–orbit coupling and by correlation, which are left out, so the figures for any edge that is made of them are only a rough guide.", "Coordinates of k are in the reciprocal axes of the conventional cell.", "The remaining notes are on the crystal's structure and ground state.", "A partly filled 5f shell has several states in r²SCAN, and a calculation can end in one that is up to 0.1 eV per atom above the lowest, with another gap and another ranking of the magnetic orders. An order of the 5f electrons can distort a crystal far more here than it really does: in our tests it strained a cubic one by 3.5%.", "The ground state's moments on neptunium are the spins alone, without the orbital moments that spin–orbit coupling brings. The real moments on neptunium, and their order, may be quite different, or they may vanish.", "r²SCAN puts the filled 5f levels of neptunium too high and the empty ones too low, so the real gap may be much wider than r²SCAN's, as it was by 1.5 to 2 eV in our tests of three dioxides.", "With spin–orbit coupling a gap in r²SCAN is usually too narrow, so it needn't be nearer the real one than the gap without.", "r²SCAN can choose the wrong magnetic order, or give one to a crystal that really has none."], "caution": "Some of these results are doubtful; see the notes after them.", "structure": {"cell": {"a": 9.816, "b": 5.593, "c": 7.619, "beta": 91.45}, "sites": [["K", "2a", 0, 0, 0], ["Np", "2c", 0, 0, 0.5], ["As", "4i", 0.3253, 0, 0.2409], ["O", "4i", 0.1621, 0, 0.309], ["O", "4i", 0.3401, 0, 0.0291], ["O", "8j", 0.0977, 0.2579, 0.6583]], "relaxed_in": "r²SCAN", "starting_structure": "a calculated one from the Alexandria database"}, "values": {"electron_mass_mₑ": 5.7, "electron_masses_by_direction_mₑ": {"along b": 2.2, "at 18° from the normal to the bc plane": 15, "at 18° from c": "over 50"}, "electron_density_of_states_mass_mₑ": 7.5, "effective_density_of_conduction_states_at_300_K_per_cm3": 5.2e+20, "conduction_bottom_at": "zone-boundary point k = (1, 0, 0)", "distance_to_the_next_conduction_band_of_its_spin_eV": 0.0, "distance_to_the_conduction_bottom_of_the_other_spin_eV": 0.56, "hole_mass_mₑ": 6.3, "hole_masses_by_direction_mₑ": {"along b": 3.1, "along a": 7.0, "normal to the ab plane": "over 50"}, "hole_density_of_states_mass_mₑ": 6.6, "effective_density_of_valence_states_at_300_K_per_cm3": 4.3e+20, "valence_top_at": "near k = (0, 0.39, 0)", "distance_to_the_next_valence_band_of_its_spin_eV": 0.46, "distance_to_the_valence_top_of_the_other_spin_eV": 0.78}, "ground_state": {"method": "r²SCAN", "program": "dft", "energy_above_hull_meV_per_atom": 42, "magnetic_order": "ferromagnetic", "kind_of_order_is_decided_in_this_method": false}, "notes_on_the_results": {"notes": ["Electrons, whose edge lies at the zone-boundary point k = (1, 0, 0): 2.25 mₑ along b, 15.1 at 18° from the normal to the bc plane and over 54 at 18° from c, with a harmonic mean of 5.66. Their density-of-states mass, that of one band with both spins which would hold as many carriers as all their valleys do, is 7.53 mₑ. At the edge's own wavevector, the next band of its spin lies 0.14 eV higher. Among the states within 0.1 eV of the edge, that vertical distance falls to zero. The other spin's edge lies about 0.56 eV higher.", "Holes, whose edge lies at a point near k = (0, 0.39, 0): 3.09 mₑ along b, 6.99 along a and 140 normal to the ab plane, with a harmonic mean of 6.34. Their density-of-states mass, that of one band with both spins which would hold as many carriers as all their valleys do, is 6.61 mₑ. At the edge's own wavevector, the next band of its spin lies 0.57 eV lower. Among the states within 0.1 eV of the edge, that vertical distance falls to about 0.46 eV. The other spin's edge lies about 0.78 eV lower.", "HSE06 puts the valence top at Γ, so the holes' masses may differ from these.", "The gap of these bands, 1.00 eV, is well under HSE06's, 2.96, so their edges may be other states than the real ones, or have other shapes.", "The remaining notes are on the crystal's structure and ground state.", "The crystal's relaxation began in space group P-3m1 with 12 atoms in the primitive cell, and didn't keep that symmetry.", "The magnetic order is undecided, since the lowest states are too close to rank with confidence."], "on_the_method": {"known_error": "We have no test on magnets or on bands as narrow as its electrons' and holes', whose masses depend strongly on the functional, and whose real carriers often hop as small polarons."}}, "run_times": {"this_property": ["r²SCAN single point with band energies, 5 runs (12 atoms, 180 k-points, spin-polarised): from 43 s (bands at 72 k-points) to 73 s (bands at 298 k-points) on 16 vCPUs (Intel Xeon), summing to 4.8 min.", "BoltzTraP2, band interpolation and Boltzmann transport (12 atoms, 5 bands, 598 irreducible k-points): 7 s on 4 vCPUs (Intel Xeon).", "Together these used 78 vCPU-minutes."]}}